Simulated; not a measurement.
{"formula": "CaSnIrO6", "space_group": "P-31c", "property": "surface energy and band edges", "of": {"face": "(1 0 -1 0)", "termination": "Sn (out of SnIr), with 2 O at 0.18 Å, 2 O at 1.42 Å, Ir (out of SnIr) at 1.52 Å and 2 O at 2.96 Å beneath it as cut"}, "method": {"name": "r²SCAN on a slab, with HSE06 for the band edges that are marked so", "program": "dft"}, "notes": ["The cut isn't flat, but goes round some atoms.", "The cut breaks 7.7 Ca–O (2.38 Å) and 7.7 Sn–O (2.07 Å) bonds per nm², for the two new faces together.", "The slab is bare and stoichiometric. A learned potential (PET-OMat) chose its cut and starting positions, from which r²SCAN relaxed it, with its middle held.", "The values leave out spin–orbit coupling.", "The remaining notes are on the crystal's structure and ground state.", "The magnetic orders were compared without spin–orbit coupling, which is strong on Ir, and can change which is lowest.", "r²SCAN can choose the wrong magnetic order, or give one to a crystal that really has none."], "caution": "Some of these results are doubtful; see the notes after them.", "structure": {"cell": {"a": 5.291, "c": 9.866}, "sites": [["Ca", "2b", 0, 0, 0], ["Sn", "2c", "1/3", "2/3", 0.25], ["Ir", "2d", "2/3", "1/3", 0.25], ["O", "12i", 0.0196, 0.3752, 0.6412]], "relaxed_in": "r²SCAN", "starting_structure": "a calculated one from the Alexandria database", "slab": {"atoms": 108, "thickness_A": 27.5, "surface_cell": {"a": 5.3, "b": 9.87, "gamma": 89.9}}}, "values": {"surface_energy_J_per_m2": null, "ionisation_energy_eV": null, "electron_affinity_eV": null}, "ground_state": {"method": "r²SCAN", "program": "dft", "energy_above_hull_meV_per_atom": 42, "magnetic_order": "antiferromagnetic", "kind_of_order_is_decided_in_this_method": false}, "notes_on_the_results": {"notes": ["The slab, or the cell that it's set against, may not have kept the crystal's state of spins and orbitals. So its figures are unreliable, and none is given as a value.", "The remaining notes are on the crystal's structure and ground state.", "The magnetic order is undecided, since the states that were compared may fill their orbitals differently.", "Without a U, the gap in r²SCAN of a compound with moments on an open d shell can be several times too narrow."], "on_the_method": {"known_error": "None applies, since it gives no value."}}, "run_times": {"this_property": ["The learned potential PET-OMat, first guess at the structure, which DFT may not use (36 atoms): 14 s on 4 vCPUs (Intel Xeon).", "The learned potential PET-OMat, screening and relaxations of candidate slabs, 4 runs: from 71 s (at most 96 atoms, 1 face) to 13 min (at most 200 atoms, 9 faces) on 16 vCPUs, summing to 18 min.", "r²SCAN relaxation in a fixed cell, 6 runs (spin-polarised, cell with vacuum): from 1.7 min (72 atoms, 15 k-points, 6 steps) to 3.8 min (108 atoms, 10 k-points, 7 steps) on 16 vCPUs (AMD EPYC), summing to 17 min.", "r²SCAN single point, 15 runs (spin-polarised): from 16 s (36 atoms, 72 k-points) to 31 min (108 atoms, 66 k-points, cell with vacuum) on 16 vCPUs, summing to 81 min.", "r²SCAN single point with band energies, 5 runs (spin-polarised): from 10 s (36 atoms, 16 k-points, bands at 1 k-point) to 12 min (108 atoms, 18 k-points, bands at 22 k-points, cell with vacuum) on 16 vCPUs, summing to 26 min.", "HSE06 single point with band energies (36 atoms, 16 k-points, bands at 3 k-points, spin-polarised): 2.3 min on 16 vCPUs (Intel Xeon).", "HSE06 single point, 3 runs (72 atoms, 8 k-points, spin-polarised, cell with vacuum): 13 to 17 min each on 16 vCPUs, summing to 45 min.", "Together these used 51 vCPU-hours.", "These runs were for 4 cuts of its faces together."]}}